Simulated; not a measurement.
{"formula": "Fe3Ge", "space_group": "Fm-3m", "property": "core-level shift in X-ray photoemission", "of": {"line": "Fe 2p", "reference": "LaFePO, in space group 129"}, "method": {"name": "r²SCAN without spin–orbit coupling, with a core electron lifted to the Fermi level on one atom in a supercell of 32 atoms, and the valence electrons relaxed (ΔSCF). Our own script subtracts the reference crystal's result", "program": "VASP 6.6.1", "known_error": "Our only tests on magnets were ten lines of Fe, Co, Ni, NiO, Co₃Sn₂S₂, CuBi₂O₄ and VN (to which r²SCAN gives moments), of which divalent Cu's lay 1.5 eV below the measured one, and the others from 0.7 below to 0.4 above, while in ionic oxides without moments most lines were about 1 eV too high."}, "notes": ["The sites of Fe are numbered as the structure lists them, and a value without a site is the mean over its atoms.", "A positive shift is a higher binding energy than the reference's. The initial-state part is from the level's depth in the ground state, and the screening part is positive where the hole is screened less well than in the reference. Satellites, vibrations and surfaces are left out.", "The level's depth is from the crystal's own cell, and the screening part from two runs of the supercell with the same settings, with the hole and without. There the hole's atom is a species of its own, and the others may have softer PAW files.", "The reference was calculated at its structure as relaxed in r²SCAN.", "The remaining notes are on the crystal's structure and ground state.", "A real form can lie above another if it is made at high pressure or temperature. DFT can also misrank two forms, as r²SCAN puts rutile above anatase, and hcp Co above bcc.", "r²SCAN puts the magnetic metals Cr, Fe and Co too low in energy beside many of their compounds, so one that has been made can seem unstable, most of all where that element is among its competing phases.", "r²SCAN can give a metal moments that are too large, or that the real one lacks, and can choose the wrong order."], "structure": {"cell": {"a": 5.753}, "sites": [["Fe", "4a", 0, 0, 0], ["Fe", "8c", 0.25, 0.25, 0.25], ["Ge", "4b", 0.5, 0.5, 0.5]], "relaxed_in": "r²SCAN", "starting_structure": "a calculated one from the Materials Project"}, "values": {"binding_energy_from_the_fermi_level_eV": 707.03, "binding_energy_shift_eV": 0.23, "initial_state_part_eV": 0.15, "screening_part_eV": 0.08, "binding_energy_from_the_fermi_level_by_site_eV": {"Fe1": 707.45, "Fe2": 706.81}, "binding_energy_shift_by_site_eV": {"Fe1": 0.65, "Fe2": 0.01}, "initial_state_part_by_site_eV": {"Fe1": 0.14, "Fe2": 0.15}, "screening_part_by_site_eV": {"Fe1": 0.52, "Fe2": -0.14}, "counted_from": "the Fermi level", "reference_counted_from": "the Fermi level"}, "ground_state": {"method": "r²SCAN", "program": "our DFT code", "energy_above_hull_meV_per_atom": 65, "magnetic_order": "ferromagnetic"}, "notes_on_the_results": {"notes": ["The spins were started in the crystal's ferromagnetic order. The reference, LaFePO, is calculated with no moments allowed, so any shift includes what the moments themselves do. The calculated moment on Fe, if it is real, would split the line into a multiplet. That is left out, since the level is averaged over both spins, so a spectrum's tallest peak may lie elsewhere. The hole changes its atom's valence moment from 2.7 to 2.0 μB at Fe1 and from 2.4 to 1.2 μB at Fe2. A real line then has satellites, and this is the energy of its best screened part.", "The remaining notes are on the crystal's structure and ground state.", "The crystal lies 65 meV per atom above another structure of this formula, one from the Materials Project in space group Pm-3m."]}, "run_times": {"this_property": ["VASP, r²SCAN ground state with its core levels, 2 runs: 2.0 min (4 atoms, 16×16×16 k-mesh, spin-polarised) and 13 min (8 atoms, 648 k-points) on 16 vCPUs (AMD EPYC).", "VASP, r²SCAN ΔSCF core-level binding energy from a ground state and a core-hole run, 3 runs: from 11 min (32 atoms, 4×4×4 k-mesh, spin-polarised) to 51 min (64 atoms, 3×3×3 k-mesh) on 16 vCPUs, summing to 74 min.", "Together these used 24 vCPU-hours.", "Its runs, timed or not, include those on its reference."]}}